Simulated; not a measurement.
{"formula": "MnRh2Zn", "space_group": "Fm-3m", "property": "orbital make-up of the electronic states", "method": {"name": "r²SCAN, with Löwdin's projections of the states", "program": "our DFT code", "known_error": "In our tests on 61 crystals, our DFT code and VASP agreed within 0.05 eV on a centre and 1 point on a share nine times in ten, but another choice of orbitals often changes a share by 10 to 60% of itself, and typically moves a centre by 0.1 eV, or by 0.3 for an early metal's d and 0.7 for a metal's p."}, "notes": ["Our DFT code projects the states on free atoms' orbitals, made orthogonal by Löwdin's method, and our own script averages over energy, so counts and shares are approximate.", "A shell's centre is the mean energy of the middle 80% of its filled states, over all its element's atoms, and its marks are the means around their 10% and 90% points. Its count includes its share of the bonds, so a formally empty shell has one too.", "In our tests against measurement (in arXiv:1505.05245 and arXiv:2007.11150), r²SCAN put the d states of Zn and Cd 1.6 to 3.2 eV too high.", "Energies are from the Fermi level, and states are counted down to −12 eV, or −17 for Zn 3d. A shell may have gaps between its marks, so its centre is a mean and needn't be a level. Weight in a distant band can pull a mark far out, and the centre too.", "Densities of states are of both spins, and are converged to about 5%, except beside narrow peaks and in dips. Those at the Fermi level are averaged over about 0.1 eV, so beside a steep edge they take in its tail.", "The rest of the states lies in shells that aren't named, such as most elements' outer s, or in no orbital, as between the atoms. Most metals' empty p shells aren't projected on, so their neighbours' counts and shares take in part of that weight.", "The remaining notes are on the crystal's structure and ground state.", "r²SCAN can give a metal moments that are too large, or that the real one lacks, and can choose the wrong order."], "caution": "The crystal's structure or ground state is in some doubt; see the notes after the results.", "values": {"filled_shells": {"Mn 3d": {"electrons_per_atom": 5.5, "centre_eV": -2.74, "lower_mark_eV": -4.5, "upper_mark_eV": -0.9}, "Rh 4d": {"electrons_per_atom": 8.6, "centre_eV": -2.41, "lower_mark_eV": -4.7, "upper_mark_eV": -0.8}, "Zn 3d": {"electrons_per_atom": 10.0, "centre_eV": -6.84, "lower_mark_eV": -7.0, "upper_mark_eV": -5.9}}, "states_at_the_fermi_level_per_eV_per_atom": 0.6, "mean_states_per_eV_per_atom_in_ranges_from_the_fermi_level": {"−1.5 to 0 eV": 1.14, "−0.3 to 0 eV": 0.6, "0 to 0.3 eV": 0.6, "0 to 1.5 eV": 0.36}, "shares_at_the_fermi_level_percent": {"Rh 4d": 67, "Mn 3d": 18, "Zn 3d": 1, "the rest": 14}, "states_at_the_fermi_level_per_eV_per_atom_of_its_element": {"Mn 3d": 0.44, "Rh 4d": 0.8, "Zn 3d": 0.017}}, "structure": {"cell": {"a": 6.003}, "sites": [["Mn", "4a", 0, 0, 0], ["Rh", "8c", 0.25, 0.25, 0.25], ["Zn", "4b", 0.5, 0.5, 0.5]], "relaxed_in": "r²SCAN", "starting_structure": "a calculated one from the Open Quantum Materials Database"}, "ground_state": {"method": "r²SCAN", "program": "our DFT code", "energy_above_hull_meV_per_atom": 0, "magnetic_order": "antiferromagnetic"}, "notes_on_the_results": {"notes": ["Within 1.5 eV of the Fermi level the density of states, per eV and atom and averaged over about 0.1 eV, is highest (1.96) at the lower end of that range. Within 1.5 eV of the Fermi level it is lowest (0.20) at +1.00 eV.", "The remaining notes are on the crystal's structure and ground state.", "In its magnetic order, a distortion strains the crystal by up to 0.2%, which is averaged out in the structure that is given."]}, "run_times": {"this_property": ["Our DFT code, r²SCAN single point with density of states (8 atoms, 10×10×10 k-mesh, 18×18×18 k-mesh for the density of states, spin-polarised): 28 s on 16 vCPUs (AMD EPYC)."]}}